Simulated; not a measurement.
{"formula": "Ag2SiTe3", "space_group": "Cc", "property": "relaxed structure and formation energy", "method": {"name": "r²SCAN+rVV10", "program": "dft", "known_error": "On compounds with a large volume per atom in our tests, it missed measured formation enthalpies by 0.06 eV per atom and volumes by 1.7% on average. Its competing phases and elements may have used one too. Put on one zero, their energies agreed within 0.13 meV per atom in nine of ten, but about one magnetic run in fifty ended in another state."}, "notes": ["A learned potential took the relaxation's first steps, and DFT finished it. No distortion of lower symmetry was looked for, except any that an order of spins or orbitals brings, so the crystal may be unstable against one.", "The values with spin–orbit coupling rest on a further run, with no atom moved. All the others leave it out.", "The hull is built from a list of measured and predicted phases of these elements, in the same method. Most of those were relaxed by a learned potential and then loosely by DFT, which in a few left the potential's cell as it was.", "In our tests the cohesive energies of 22 transition metals missed by 0.4 eV per atom on average, and a compound carries its elements' errors in proportion.", "A label such as Ag1 counts that element's sites, in the structure's order.", "The formation energy is relative to fcc Ag, diamond Si and trigonal Te.", "r²SCAN+rVV10 puts Cu's and Ag's filled d levels too high, so such a compound's gap is typically 0.6 to 1.1 eV too narrow, and can close.", "With spin–orbit coupling a gap in r²SCAN+rVV10 is usually too narrow, so it needn't be nearer the real one than the gap without."], "values": {"formation_energy_eV_per_atom": -0.064, "energy_above_hull_meV_per_atom": 21, "cohesive_energy_eV_per_atom": 3.17, "band_gap_eV": 0.71, "gap_is_direct": true, "least_direct_gap_eV": 0.71, "density_g_per_cm3": 5.84, "volume_Å3_per_atom": 29.71, "magnetic_order": "none", "formation_energy_with_spin_orbit_eV_per_atom": -0.056, "band_gap_with_spin_orbit_eV": 0.56, "least_direct_gap_with_spin_orbit_eV": 0.56, "dimensions_of_bonding": 3, "is_polar": true, "nearest_neighbours_Å": {"Si–Te": 2.48, "Ag–Te": 2.73}, "neighbours": {"Ag1": "4 Te at 2.73 to 2.92 Å [AgTe₄ tetrahedron, angles 96 to 120°]", "Ag2": "4 Te (1 at 2.75, 2 at 2.76 and 1 at 2.79 Å) [AgTe₄ tetrahedron, angles 101 to 118°]", "Si": "4 Te at 2.48 to 2.62 Å [SiTe₄ tetrahedron, angles 105 to 116°]", "Te1": "1 Si at 2.48 Å and 3 Ag (1 at 2.75, 1 at 2.77 and 1 at 2.79 Å)", "Te2": "2 Si at 2.60 and 2.62 Å and 2 Ag at 2.75 and 2.92 Å", "Te3": "1 Si at 2.49 Å and 3 Ag (1 at 2.73 and 2 at 2.76 Å)"}, "lowest_mixture_of_other_formulas": [{"formula": "Ag8SiTe6", "space_group": "Pmn2_1", "share_of_atoms": 0.625, "formation_energy_eV_per_atom": -0.085, "structure_is_from": "Alexandria"}, {"formula": "SiTe2", "space_group": "P2_1/c", "share_of_atoms": 0.375, "formation_energy_eV_per_atom": -0.082, "structure_is_by_analogy": true}], "energy_above_that_mixture_meV_per_atom": 21}, "structure": {"cell": {"a": 7.431, "b": 13.48, "c": 7.399, "beta": 105.87}, "sites": [["Ag", "4a", 0, 0.0958, 0], ["Ag", "4a", 0.0325, 0.2654, 0.5385], ["Si", "4a", 0.0421, 0.42, 0.0421], ["Te", "4a", 0.3884, 0.4161, 0.1143], ["Te", "4a", 0.3988, 0.0695, 0.1777], ["Te", "4a", 0.4135, 0.2321, 0.6507]], "relaxed_in": "r²SCAN+rVV10", "before_relaxation": {"source": "a guess, made by putting other elements into another crystal's structure, and relaxing or resizing it with learned potentials", "space_group": "Cc", "cell": {"a": 7.542, "b": 13.54, "c": 7.475, "beta": 106.67}, "sites": [["Ag", "4a", 0, 0.0922, 0], ["Ag", "4a", 0.0107, 0.2587, 0.5154], ["Si", "4a", 0.026, 0.4199, 0.0288], ["Te", "4a", 0.3707, 0.4174, 0.1127], ["Te", "4a", 0.3922, 0.0719, 0.1626], ["Te", "4a", 0.3931, 0.2323, 0.6289]]}}, "notes_on_the_results": {"notes": ["Through its 4 Te, each Ag shares corners with 7 Ag (Ag–Te–Ag 94 to 123°) and 5 Si. Through its 4 Te, Si shares corners with 10 Ag and 2 Si (Si–Te–Si 110°).", "Another structure of this formula, one built by analogy with a form of Ag₂SiS₃, in space group P2_1/c, lies 6 meV per atom below the crystal. That structure has a formation energy of −0.069 eV per atom and 28.7 Å³ per atom, and is listed with 24 atoms in its primitive cell. On its own mesh of k-points, that structure's gap is 0.9 eV in r²SCAN+rVV10 (a full calculation, which looks between those k-points, may find it up to 1 eV narrower, or closed).", "No moments survive from a start with parallel spins.", "The band gap is direct, at Γ."]}, "run_times": {"relaxation_and_ground_state": ["The learned potential PET-MAD, first guess at the structure, which DFT may not use (12 atoms): 10 s on 4 vCPUs (Intel Xeon).", "r²SCAN+rVV10 single point, 2 runs (12 atoms): 13 s (36 k-points) and 27 s (3×3×3 k-mesh, spin-polarised) on 4 vCPUs (AMD EPYC).", "r²SCAN+rVV10 single point, 2 runs (12 atoms): 14 s (5×5×5 k-mesh) and 20 s (192 k-points) on 16 vCPUs (AMD EPYC).", "r²SCAN+rVV10 relaxation (12 atoms, 60 k-points, 7 steps): 26 s on 16 vCPUs (AMD EPYC).", "r²SCAN+rVV10 single point with band energies, 3 runs (12 atoms, 80 k-points): from 10 s (bands at 15 k-points) to 23 s (bands at 104 k-points) on 16 vCPUs (AMD EPYC), summing to 45 s.", "r²SCAN+rVV10+SOC single point with band energies, 2 runs (12 atoms, 36 k-points): 27 s (bands at 9 k-points) and 31 s (with a search for the band edges over many further k-points) on 16 vCPUs (AMD EPYC).", "Together these used 47 vCPU-minutes."]}}